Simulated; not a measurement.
{"formula": "AlCrSe3", "space_group": "Pnma", "property": "electric field gradients and quadrupole couplings", "method": {"name": "r²SCAN", "program": "dft", "known_error": "In our tests on 74 crystals, none a known magnet or with a U, 83 quadrupole couplings lay typically 10% from the measured ones, but small ones can be far off, and in four salts with nearly degenerate d orbitals Fe's Mössbauer splittings were mostly 1.6 to 3 times too large."}, "notes": ["The gradients are for atoms at rest. Vzz is the tensor's principal value of largest size. A coupling is the size of eQVzz/h, for the isotope's tabulated quadrupole moment Q (Stone, IAEA, INDC(NDS)-0833, 2021). A site's number counts its element's sites in the structure's order.", "The gradients are those of the magnetic state, whose order, uneven filling of the orbitals or slight distortion can give a site a gradient or an asymmetry that the structure's symmetry forbids. Where it makes a site's atoms differ, the largest is given. An NQR line leaves out the hyperfine field of that order, which would split it.", "The remaining notes are on the crystal's structure and ground state.", "r²SCAN can choose the wrong magnetic order, or give one to a crystal that really has none."], "caution": "Some of these results are doubtful; see the notes after them.", "structure": {"cell": {"a": 10.248, "b": 3.756, "c": 12.445}, "sites": [["Al", "4c", 0.2324, 0.25, 0.2072], ["Cr", "4c", 0.4038, 0.25, 0.8897], ["Se", "4c", 0.2656, 0.25, 0.3947], ["Se", "4c", 0.4077, 0.25, 0.6802], ["Se", "4c", 0.4252, 0.25, 0.0961]], "relaxed_in": "r²SCAN", "starting_structure": "a guess, made by putting other elements into another crystal's structure, and relaxing or resizing it with learned potentials"}, "values": {"sites": {"Al": {"Vzz_1e21_V_per_m2": -0.59, "asymmetry": 0.87, "Vzz_axis": "towards a neighbouring Se", "isotope": "27Al", "quadrupole_coupling_size_MHz": 2.1, "highest_NQR_line_MHz": 0.567}, "Cr": {"Vzz_1e21_V_per_m2": 0.84, "asymmetry": 0.7, "isotope": "53Cr", "quadrupole_coupling_size_MHz": 3.06, "highest_NQR_line_MHz": 1.65}, "Se1": {"Vzz_1e21_V_per_m2": -4.16, "asymmetry": 0.4}, "Se2": {"Vzz_1e21_V_per_m2": 4.73, "asymmetry": 0.77}, "Se3": {"Vzz_1e21_V_per_m2": 8.57, "asymmetry": 0.28}}}, "ground_state": {"method": "r²SCAN", "program": "dft", "energy_above_hull_meV_per_atom": 0, "magnetic_order": "ferromagnetic", "kind_of_order_is_decided_in_this_method": false}, "notes_on_the_results": {"notes": ["By Löwdin's projections, Al's p orbital along the axis of Vzz holds 0.55 electrons, and the two across it 0.56 each on average. These counts move charge from anions to cations, so they compare only between sites with like neighbours, and to about 0.03 electron. In our tests an imbalance of under 0.2 electron followed the gradient poorly.", "Where the asymmetry is near 1, Vzz's sign and axis say little.", "The remaining notes are on the crystal's structure and ground state.", "The magnetic order is undecided, since the lowest states are too close to rank with confidence.", "Without a U, the gap in r²SCAN of a compound with moments on an open d shell can be several times too narrow."]}, "run_times": {"this_property": ["r²SCAN single point with electric field gradients (20 atoms, 84 k-points, spin-polarised): 52 s on 16 vCPUs (AMD EPYC).", "r²SCAN single point (20 atoms, 84 k-points, spin-polarised): 47 s on 16 vCPUs (AMD EPYC).", "Together these used 26 vCPU-minutes."]}}